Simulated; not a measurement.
{"formula": "As2TeSe2", "space_group": "C2/m", "property": "point defect", "of": {"defect": "As vacancy", "site": ["As", "4i", 0.1178, 0, 0.4333]}, "method": {"name": "r²SCAN+rVV10 supercell at one k-point, searched from several starting structures in PBEsol, corrected for its size, and set against HSE06's band edges, with the energies from a larger supercell of 100 atoms at four k-points", "program": "VASP 6.6.1, with our DFT code for the band edges and the permittivity, and pydefect 0.10.1 for the correction", "known_error": "This sort of defect wasn't checked systematically, but donors' levels deeper than 0.1 eV were 0.4 eV from measured ones on average, and anion vacancies' 0.6 eV; formation energies were 0.5 eV off for Schottky and Frenkel pairs, nearly all in halides, and a like calculation of neutral oxygen vacancies was 0.8 eV off; those tests had no larger supercell."}, "notes": ["Charges from +1 to −3 were calculated, in a supercell of 50 atoms whose images lie 9.5 Å apart. There, at one mean-value k-point, away from Γ, VASP relaxed 27 defect structures with PBEsol, and then, with r²SCAN+rVV10, the best at each charge that the defect held. A relaxation stops, often at its first step in the second functional, once it is predicted to gain under 4 meV more in the first or 8 meV in the second, and that gain is counted. One that runs out of steps may have up to 50 meV left. The size correction (after Kumagai and Oba) uses a static permittivity of 16 to 173 by axis.", "Only the nearest neighbours are listed, so longer bonds may be left out.", "The remaining notes are on the crystal's structure and ground state.", "Without spin–orbit coupling, a narrow gap in r²SCAN+rVV10 of a compound of Sb, Te, Hg or Tl can be too wide as well as too narrow."], "caution": "Some of these results are doubtful; see the notes after them.", "values": {"host_band_gap_eV": 1.0, "stable_charges": [1, -3], "further_charges_may_be_stable": true, "transition_levels": [{"charges": "+1/-3", "above_valence_band_eV": 0.51, "below_conduction_band_eV": 0.49}], "formation_energy_with_fermi_level_at_valence_band_top_eV": {"+1": null, "0": null, "-1": null, "-2": null, "-3": null}, "formation_energy_with_fermi_level_in_mid_gap_eV": null, "growth_for_these_energies": {"favours_the_defect": "most", "chemical_potentials_from_elements_at_0_K_eV": {"As": -0.02}, "in_equilibrium_with": ["elemental Te", "solid As₂Te₃ from the Materials Project"]}, "opposite_growth": {"chemical_potentials_from_elements_at_0_K_eV": {"As": 0.0}, "in_equilibrium_with": ["elemental As"], "adds_to_formation_energy_eV": 0.02}}, "structure": {"cell": {"a": 14.327, "b": 3.842, "c": 9.507, "beta": 94.86}, "sites": [["As", "4i", 0.1178, 0, 0.4333], ["As", "4i", 0.2952, 0, 0.8632], ["Te", "4i", 0.4738, 0, 0.7213], ["Se", "4i", 0.1373, 0, 0.9653], ["Se", "4i", 0.2662, 0, 0.3298]], "relaxed_in": "r²SCAN+rVV10", "starting_structure": "a calculated one, made by putting other elements into a structure from the Materials Project or the Crystallography Open Database and relaxing it with the learned potential PET-OMat"}, "ground_state": {"method": "r²SCAN+rVV10", "program": "our DFT code", "energy_above_hull_meV_per_atom": 2, "magnetic_order": "none"}, "notes_on_the_results": {"notes": ["From another starting structure this defect rearranged the whole cell, so a lower form exists, its energies are upper limits, and its levels may be wrong. But that is only a suspicion, since that run was in the first supercell, whose crystal had moved, and may have been on another site.", "Aligned by the mean electrostatic potential, HSE06's valence-band top lies 0.13 eV below r²SCAN+rVV10's, and its conduction-band bottom 0.15 eV above r²SCAN+rVV10's, whose gap is 0.71 eV with the supercell's settings. These values leave out spin–orbit coupling, which narrows the ground state's gap by 0.06 eV. Unless it is said below, a deep level stays put while those edges move, so its depth changes by that edge's shift.", "With r²SCAN+rVV10, VASP also relaxed the states that the first supercell counted, and that come within 1 eV of being stable, in a larger supercell, of 100 atoms whose images lie 14.3 Å apart, and corrected them likewise. That changed their energies by +0.18 eV at +1, +0.18 eV at 0, +0.24 eV at −1, +0.28 eV at −2 and +0.34 eV at −3. Those relaxations had one k-point, and the energies are from a last single point on a shifted 2×2×2 mesh, which is four k-points. In the first supercell the perfect crystal's atoms relaxed by 0.18 Å (root mean square) from the structure that gives its band edges, and in the larger by only 0.01 Å. So the first move is taken to be an artefact of that cell's one k-point, and those changes include undoing it. The search for the defect's site and structures, and for the charges that it holds, was made in the first cell, so a lower site or state may have been missed, and the bond lengths that are given here are rough. The results include those changes, while the structures and the energy of any state that wasn't run there are the first cell's. Counting from the valence-band top, the first cell alone gave (+1/−3) at 0.47 eV. A still larger cell might move the formation energy by up to as much again, either way.", "The structure changes from the first supercell to the larger, by about 0.3 Å at a charge of +1 and 0.3 Å at a charge of −1. That is partly because the crystal's own move is undone. The energy at such a charge is the larger cell's, while any structure that is described for it is the first cell's, which a larger crystal may not have.", "At so high a charge as −3, a cell of twice the volume isn't known to be more accurate than the first, so what rests on its change there is less sure.", "The level (+1/−3) takes more than one electron at once, but a charge between may be stable, so a negative U isn't shown.", "At a charge of −3, its nearest Se (at first 2.42 Å away) moves about 0.15 Å inwards, and its 2 nearest Te (at first 2.69 Å away) move about 0.1 Å inwards. At a charge of +1, one Te atom nearby moves 2.4 Å, into the empty site, and then has 1 Se at 2.57 Å and 1 Te at 2.76 Å.", "At a charge of −1 it or the atoms near it can rearrange, but the best such structure that was found didn't come out stable: one Te atom nearby moves 1.1 Å towards the site, and then has 1 Se at 2.56 Å and 2 As at 2.78 to 3.05 Å.", "These energies put the crystal 2 meV per atom above its competing phases of other formulas, which is within the functional's error, so it is taken as level with them, which narrows the chemical potentials' range or fixes them.", "No figures are given for its capture of a hole at a charge of 0, since the atoms' relaxation between the two charges was calculated only in the first supercell, whose k-point can distort them falsely.", "At a charge of −1 at least one starting structure didn't settle, or rearranged the whole cell, and is left out. It didn't settle on every site, so a lower one may have been missed. At a charge of −1 or above, the vacancy's holes can bond the anions around it in many ways. So further starting structures brought those anions together, or moved one towards the empty site. The most promising new structures, if any, were also relaxed in r²SCAN+rVV10, and count where it finds them clearly lower. A still lower one isn't ruled out.", "With the Fermi level near enough to the conduction-band bottom its energy is below zero, so it would form until it had pushed the Fermi level back.", "At some charges this defect may have a lower structure than the one that is described here, on this site or another. So the values that this is likeliest to change aren't given, and the others are for the structures that were found."]}, "run_times": {"this_property": ["Our DFT code, r²SCAN single point, 2 runs (10 atoms): 8 s (40 k-points) and 13 s (144 k-points) on 4 vCPUs (AMD EPYC).", "Our DFT code, r²SCAN single point with band energies (10 atoms, 108 k-points, bands at 158 k-points): 12 s on 16 vCPUs (AMD EPYC).", "Our DFT code, r²SCAN single point with band energies, 4 runs (10 atoms): from 11 s (108 k-points, bands at 11 k-points) to 17 s (80 k-points, bands at 4 k-points) on 4 vCPUs (AMD EPYC), summing to 56 s.", "Our DFT code, HSE06 single point with band energies (10 atoms, 60 k-points, bands at 8 k-points): 3.5 min on 16 vCPUs (AMD EPYC).", "Our DFT code, r²SCAN DFPT Γ-point phonons, permittivity and Born charges with their ground state (10 atoms, 108 k-points, further k-points of its own for the field's response): 2.0 min on 16 vCPUs (AMD EPYC).", "Our DFT code, r²SCAN DFPT Γ-point phonons with their ground state (10 atoms, 432 k-points): 2.4 min on 16 vCPUs (AMD EPYC).", "pydefect, finite-size charge corrections, 34 runs: 2 to 5 s each on 4 vCPUs, summing to 98 s.", "Its runs, timed or not, include those on the perfect crystal, and any on an element, but not those behind its hull of competing phases."]}}